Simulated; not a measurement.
{"formula": "Sc2Si9B36C", "space_group": "Cm", "property": "surface energy and band edges", "of": {"face": "(1 1 0)", "terminations": ["SiB2, with 2 B at 0.36 Å beneath it as cut", "B, with Sc at 0.44 Å beneath it as cut"]}, "method": {"name": "r²SCAN on a slab, with HSE06 for the band edges that are marked so", "program": "dft", "known_error": "In our tests on ten faces, ionisation energies were on average 0.4 eV off in HSE06 and 0.8 in r²SCAN, and up to 1.1 and 1.7 too low (MgO), and seven faces' affinities 0.3 and 0.4 eV off on average, and up to 0.9 and 1.2; the surface energy is untested."}, "notes": ["The band edges given are the crystal's own.", "The surface stress is rough: in our test on one face of a metal, it went from 0.8 to 1.9 N/m with the mesh and the thickness.", "The slab's two sides differ, so its energy and stress are their means, and any pair of numbers is in the order of the terminations.", "The slab is bare and stoichiometric. A learned potential (PET-OMat) chose its cut and starting positions, from which r²SCAN relaxed it, with its middle held. A reconstruction may have been missed.", "The remaining notes are on the crystal's structure and ground state.", "In an intermetallic compound, boride, carbide or silicide of a transition metal, the gap in r²SCAN can be too wide as well as too narrow."], "caution": "Some of these results are doubtful; see the notes after them.", "structure": {"cell": {"a": 12.399, "b": 10.061, "c": 7.943, "beta": 105.45}, "sites": [["Sc", "4b", 0.0019, 0.2509, -0.0027], ["Si", "2a", 0.0119, 0, 0.8411], ["Si", "2a", 0.1763, 0, 0.0739], ["Si", "2a", 0.3184, 0, 0.9287], ["Si", "2a", 0.4858, 0, 0.1551], ["Si", "2a", 0.7946, 0, 0.4569], ["Si", "4b", 0.2093, 0.1948, 0.2438], ["Si", "4b", 0.2911, 0.1936, 0.7571], ["B", "2a", 0.6235, 0, 0.0542], ["B", "2a", 0.7326, 0, 0.7739], ["B", "2a", 0.755, 0, 0.2043], ["B", "2a", 0.8715, 0, 0.9352], ["B", "4b", 0.0143, 0.157, 0.6777], ["B", "4b", 0.0385, 0.0865, 0.4805], ["B", "4b", 0.0528, 0.3248, 0.7011], ["B", "4b", 0.0925, 0.2211, 0.3774], ["B", "4b", 0.1029, 0.3708, 0.5168], ["B", "4b", 0.1326, 0.2069, 0.6082], ["B", "4b", 0.138, 0.4097, 0.8716], ["B", "4b", 0.2133, 0.3548, 0.0799], ["B", "4b", 0.2834, 0.3563, 0.9104], ["B", "4b", 0.3584, 0.4094, 0.1245], ["B", "4b", 0.3694, 0.1999, 0.3924], ["B", "4b", 0.4013, 0.3545, 0.4944], ["B", "4b", 0.4098, 0.214, 0.6261], ["B", "4b", 0.4469, 0.3213, 0.3013], ["B", "4b", 0.4616, 0.0837, 0.5226], ["B", "4b", 0.4893, 0.1516, 0.3264], ["C", "2a", 0.6826, 0, 0.5656]], "relaxed_in": "r²SCAN", "starting_structure": "a guess, made by putting other elements into another crystal's structure, and relaxing or resizing it with learned potentials", "slab": {"atoms": 144, "thickness_A": 23.1, "surface_cell": {"a": 7.94, "b": 7.98, "gamma": 78.1}}}, "values": {"mean_surface_energy_J_per_m2": 2.38, "ionisation_energy_eV": [5.41, 4.89], "electron_affinity_eV": [4.59, 4.07], "ionisation_energy_hse06_eV": [5.9, 5.14], "electron_affinity_hse06_eV": [4.5, 3.74], "work_function_eV": [5.0, 4.48], "mean_tensile_surface_stress_averaged_over_directions_N_per_m": 1.6, "outer_atoms_move_out_from_slab_middle_A": [{"Si": -0.26, "B": {"least": -0.67, "greatest": -0.33}}, {"B": -1.44}]}, "ground_state": {"method": "r²SCAN", "program": "dft", "energy_above_hull_meV_per_atom": 0, "magnetic_order": "none"}, "notes_on_the_results": {"notes": ["Relaxing moves B atoms by up to 1.6 Å, so the values are of a face that has rearranged, and may no longer end as it was cut.", "The slab has no gap, because its faces have states of their own or charge passes between them. Moments or a larger reconstruction could open a gap and lower the energy.", "Broken Si–Si, Si–B and B–B bonds may be left dangling, and a face that rebonds can have a far lower energy and other band edges.", "HSE06 was run on a mesh that is coarse for a slab with no gap, so its band edges are less sure.", "The cut breaks 17.7 B–B (1.75 to 1.80 Å), 8.1 Sc–B (2.75 to 2.97 Å), 4.8 Si–Si (2.35 Å), 1.6 Sc–Si (3.27 Å) and 1.6 Si–B (2.03 Å) bonds per nm², besides 3.2 Sc–Si (2.83 to 2.85 Å) contacts, for the two new faces together.", "Another cut of this face gives 2.47 J/m², as the mean of its two sides."]}, "run_times": {"this_property": ["The learned potential PET-OMat, first guess at the structure, which DFT may not use (48 atoms): 18 s on 4 vCPUs (AMD EPYC).", "The learned potential PET-OMat, screening and relaxations of candidate slabs, 4 runs: from 2.6 min (at most 128 atoms, 1 face) to 5.9 min (at most 200 atoms, 7 faces) on 16 vCPUs, summing to 16 min.", "r²SCAN single point, 31 runs: from 16 s (96 atoms, 4 k-points, cell with vacuum) to 4.2 min (144 atoms, 49 k-points, cell with vacuum) on 16 vCPUs, summing to 54 min.", "r²SCAN relaxation in a fixed cell, 15 runs (cell with vacuum): from 42 s (96 atoms, 9 k-points, 7 steps) to 4.8 min (144 atoms, 25 k-points, 8 steps) on 16 vCPUs, summing to 31 min.", "HSE06 single point with band energies (48 atoms, 45 k-points, bands at 4 k-points): 51 s on 32 vCPUs (AMD EPYC).", "r²SCAN single point with band energies, 4 runs: from 14 s (48 atoms, 48 k-points, bands at 1 k-point) to 4.9 min (144 atoms, 49 k-points, bands at 20 k-points, cell with vacuum) on 16 vCPUs (AMD EPYC), summing to 10 min.", "HSE06 single point, 5 runs (96 atoms, cell with vacuum): from 97 s (4 k-points) to 3.4 min (9 k-points) on 16 vCPUs (AMD EPYC), summing to 12 min.", "Together these used 33 vCPU-hours.", "These runs were for 5 cuts of its faces together."]}}